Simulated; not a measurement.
{"title": "NH₃(g) + H* → NH₂* + H₂(g), at a surface Al atom on AlN(11-20)", "sort": "exchange with a surface group", "process": "epitaxy on AlN from the vapour, or its doping, pretreatment or contamination", "equation": "NH₃(g) + H* → NH₂* + H₂(g)", "surface": "AlN(11-20): the unreconstructed a-plane. It is clean but for the reacting site. The site is two bonded surface atoms (Al and N), which each bear H. The step takes place at the first of those two atoms. In the equation, * marks a group on the surface.", "molecules": ["ammonia"], "series": [{"series": "exchange with a surface group, as the crystal changes (reaction: NH₃(g) + H* → NH₂* + H₂(g); face: (11-20); cover of the other sites: none; other atom's group: H)", "what_changes": "the crystal", "here": "AlN, at a surface Al atom"}, {"series": "exchange with a surface group, as the reaction changes (crystal: AlN; face: (11-20); cover of the other sites: none; other atom's group: H; at a surface Al atom)", "what_changes": "the reaction", "here": "NH₃(g) + H* → NH₂* + H₂(g)"}, {"series": "exchange with a surface group, as the face changes (reaction: NH₃(g) + H* → NH₂* + H₂(g); crystal: AlN; cover of the other sites: none; other atom's group: H; at a surface Al atom)", "what_changes": "the face", "here": "(11-20)"}], "method": {"slab": "The slab has 5 atomic layers, and was built at the bulk's r²SCAN+rVV10 lattice constants. Its lowest layer is held, as is the underside's ending of H. The top's reconstruction and cover were chosen, and weren't tested against others. For this record DFT relaxed all but the 32 held atoms of the slab's 98 (Al₄₀N₄₀H₁₈), in a periodic cell of 10.75 by 9.95 Å at 90° (1.07 nm²) that is 22.5 Å high.", "dft": "Plane-wave PAW DFT in our DFT code, with a cutoff of 510 eV (around which the plane waves fade out), a 2×2 mesh of k-points shifted from Γ by 0.5 and 0.5 of a step, Gaussian smearing of 0.02 eV and a dipole correction. Each gas is one molecule in a box, at the same cutoff. Structures were converged on r²SCAN+rVV10's own forces, to 0.03 eV/Å unless a doubt says otherwise, by our optimiser, in which a learned potential only chooses the next point. Each energy is then a single point with a search for lower electronic states, magnetic ones included. The values in HSE06-D3(BJ), rev-vdW-DF2, RPBE and ωB97M-V are such single points on r²SCAN+rVV10's structures, and not those methods' own minima or saddles. RPBE has no dispersion term, so can put a state that dispersion binds, as it does a large adsorbed molecule, far too high.", "search": "Paths were searched with the potential PET-MAD (PET-MAD-S 1.6, learned from r²SCAN without spin), with D3(BJ) added. From 1 choice of reacting atoms it relaxed 112 poses with the bonds half made, tried to climb from 17 of them to saddles, and drove the bonds from 10 other starts, and found 15 paths, repeats included. One of the lowest paths was then tried in DFT. Each saddle has a negative curvature in DFT, and was followed down on both sides. A lower path, or another reaction altogether, may exist. Any barrier between the gas and the path's start wasn't searched for in DFT.", "zero_point_terms": "They are harmonic, from the vibrations of 10 atoms at and around the reacting bonds, with all the others held. Each is for r²SCAN+rVV10's own states, and needn't suit a method whose value is between others.", "warnings": "The optimiser's points go through the program's interface for dynamics, which can warn of a trajectory's energy whenever the search jumps to an unrelated structure. A real change of electronic state at a given structure shows against its single point, and is then listed as a doubt."}, "known_errors": ["This sort of step hasn't been checked against measurements. Where 17 of our saddles' energies from the gas were set against experiments, mostly for small molecules on silicon and metals, r²SCAN+rVV10 was off by 0.38 eV on average (70% of their mean size), and too low in 16. On the same structures the error was 0.30 eV (55%) in rev-vdW-DF2, 0.28 eV (51%) in RPBE.", "In 94 random steps of this kind, a second search with two to four times the tries found a path more than 0.1 eV lower, or one with no barrier, in 6, where barriers averaged 1.0 eV. Six slower ones hadn't ended, and neither search can find a mechanism that wasn't among its routes.", "On our structures, mostly of non-metals, VASP's single points repeated 133 of r²SCAN+rVV10's barriers to 0.008 eV on average (1% of their mean size), and 159 reaction energies to 0.012 eV (1%). A finer k-mesh moved such values by under 0.01 eV on average (under 1%), and by 0.17 eV at most.", "Energies are electronic ones, extrapolated to no smearing, with no zero-point, thermal or entropy terms and no spin–orbit coupling. They hold for this slab and coverage, and the slab's size wasn't varied for this case."], "doubts": ["Some of these results are doubtful; see the notes after them."], "reacting_bonds": {"site_and_mechanism": "the molecule's H atom bonds to the surface group's H atom, and the rest of the molecule stays on the surface", "bonds_to_form": ["H100–H97"], "bonds_to_break": ["N99–H100", "Al10–H97"], "pairs_that_the_search_drew_together": ["N99–Al10"]}, "outcome": "One saddle was found on the path.", "values": [{"quantity": "barrier", "definition": "The energy of the saddle less that of the adsorbed complex. The path itself starts 0.42 eV above the latter, and no barrier between those two was calculated.", "eV": null}, {"quantity": "saddle's energy from the gas", "definition": "The energy of the saddle less that of the reactants apart. It's negative where the saddle lies below the gas's level.", "eV": null}, {"quantity": "reverse barrier", "definition": "The energy of the saddle less that of the path's end.", "eV": null}, {"quantity": "adsorption energy", "definition": "The energy of the adsorbed complex less that of the reactants apart. It's negative where the gas binds, before it reacts. Only places near the reacting sites were searched.", "eV": {"r²SCAN+rVV10": -2.17, "HSE06-D3(BJ)": -2.19, "rev-vdW-DF2": -2.01, "RPBE": -1.51, "ωB97M-V": -2.12}, "agreement": "The slab's 4 methods with dispersion agree on the sign, and span 0.18 eV, or 8% of r²SCAN+rVV10's value. RPBE, without dispersion, has the same sign as r²SCAN+rVV10.", "zero_point_term_to_add_eV": {"r²SCAN+rVV10": 0.13}}, {"quantity": "reaction energy", "definition": "The energy of the products apart less that of the reactants apart. It's negative where the step releases energy. The surface after was relaxed from this path's end, and may not be in its lowest form.", "eV": {"r²SCAN+rVV10": -0.79, "HSE06-D3(BJ)": -0.7, "rev-vdW-DF2": -0.78, "RPBE": -0.46, "ωB97M-V": -0.72}, "agreement": "The slab's 4 methods with dispersion agree on the sign, and span 0.09 eV, or 11% of r²SCAN+rVV10's value. RPBE, without dispersion, has the same sign as r²SCAN+rVV10.", "zero_point_term_to_add_eV": {"r²SCAN+rVV10": -0.14}}, {"quantity": "reaction energy before anything leaves", "definition": "The energy of the path's end less that of the reactants apart.", "eV": {"r²SCAN+rVV10": -1.05, "HSE06-D3(BJ)": -0.99, "rev-vdW-DF2": -0.96, "RPBE": -0.47, "ωB97M-V": -0.97}, "agreement": "The slab's 4 methods with dispersion agree on the sign, and span 0.09 eV, or 9% of r²SCAN+rVV10's value. RPBE, without dispersion, has the same sign as r²SCAN+rVV10.", "zero_point_term_to_add_eV": {"r²SCAN+rVV10": -0.01}}, {"quantity": "desorption energy of what leaves", "definition": "The energy of the products apart less that of the path's end. It includes the surface's relaxation afterwards, and no barrier to it was searched for.", "eV": {"r²SCAN+rVV10": 0.25, "HSE06-D3(BJ)": 0.29, "rev-vdW-DF2": 0.18, "RPBE": 0.01, "ωB97M-V": 0.25}, "agreement": "The slab's 4 methods with dispersion agree on the sign, and span 0.11 eV, or 44% of r²SCAN+rVV10's value.", "zero_point_term_to_add_eV": {"r²SCAN+rVV10": -0.13}}], "notes": ["No rate is given, since the barrier or the vibrations that were calculated don't support one."], "states": {"about": "All of these are r²SCAN+rVV10's, unless a key names another method. An atom's number is its place in the cell, and a bonded neighbour is any atom within about 1.3 times the sum of the covalent radii, which at a saddle can be a mere contact. Energies count from the surface before the step, with any arriving gas far away. An imaginary wavenumber is from DFT's curvature along a direction that the optimiser's model gave, so its size is a lower limit. Stiff vibrations are the harmonic ones above 1300 cm⁻¹, of the atoms around the reacting bonds alone. A slab's gap and edges are those of the whole thin slab at its k-points, surface states and underside included, so they aren't the material's own. Those points omit Γ, so they can overstate even the slab's gap, and serve only to compare states. Where a molecule has no bound empty level, its LUMO is a state of its box. The dipole is the whole cell's, and is positive where its positive end is on top.", "in_order": [{"state": "the surface before the step", "is": "a minimum", "lengths_Å": {"Al10–H97": 1.59}, "stiff_vibrations_per_cm": [1886, 3461], "bonded_neighbours_Å": {"Al10": "H97 1.59, N12 1.83, N24 1.94, N7 2.00", "H97": "Al10 1.59"}, "bader_charges_e": {"Al10": 2.44, "H97": -0.77}, "gap_eV": {"r²SCAN+rVV10": 3.45, "HSE06-D3(BJ)": 4.18}, "band_edges_from_the_vacuum_eV": {"r²SCAN+rVV10": {"highest_filled": -5.73, "lowest_empty": -2.28}, "HSE06-D3(BJ)": {"highest_filled": -6.22, "lowest_empty": -2.04}}, "dipole_e_Å": 0.7}, {"state": "the arriving gas", "is": "a molecule of NH₃", "lengths_Å": {"N99–H100": 1.01}, "stiff_vibrations_per_cm": [1670, 1671, 3473, 3592, 3595], "bonded_neighbours_Å": {"N99": "H100 1.01, H101 1.01, H102 1.01", "H100": "N99 1.01"}, "bader_charges_e": {"N99": -1.05, "H100": 0.35}, "homo_lumo_gap_eV": {"r²SCAN+rVV10": 6.23, "HSE06-D3(BJ)": 6.76}}, {"state": "the adsorbed complex", "is": "a minimum off the path, the lowest that was found with the gas whole, which may lie at another site", "energy_eV": -2.17, "lengths_Å": {"N99–H100": 1.03, "N99–Al5": 1.97, "H100–Al5": 2.38}, "stiff_vibrations_per_cm": [1596, 1682, 1849, 3135, 3207, 3441, 3549], "bonded_neighbours_Å": {"Al5": "N4 1.80, N7 1.88, N19 1.89, N99 1.97", "N99": "H102 1.01, H100 1.03, H101 1.04, Al5 1.97", "H100": "N99 1.03"}, "bader_charges_e": {"Al5": 2.5, "N99": -1.36, "H100": 0.45, "sum over the atoms from the gas": -0.05}, "gap_eV": {"r²SCAN+rVV10": 3.4, "HSE06-D3(BJ)": 4.11}, "dipole_e_Å": 1.05, "other_bonds_since_the_reactants": "Al5–N99 formed"}, {"state": "the path's start", "is": "a minimum", "energy_eV": -1.75, "lengths_Å": {"H100–H97": 3.81, "N99–H100": 1.01, "Al10–H97": 1.6, "N99–Al10": 3.87}, "other_bonds_since_the_reactants": "Al13–N99 formed"}, {"state": "the saddle", "is": "a saddle", "energy_eV": -0.46, "lengths_Å": {"H100–H97": 0.9, "N99–H100": 1.58, "Al10–H97": 1.89, "N99–Al10": 3.12}, "angles_deg": {"N99–H100–H97": 171, "Al10–H97–H100": 95}, "imaginary_wavenumber_per_cm": 555, "stiff_vibrations_per_cm": [1467, 1580, 2168, 3454, 3463, 3529], "bonded_neighbours_Å": {"Al10": "N12 1.78, N24 1.89, N7 1.93, H97 1.89", "H97": "H100 0.90, Al10 1.89", "N99": "H102 1.02, H101 1.02, Al13 1.92", "H100": "H97 0.90"}, "bader_charges_e": {"Al10": 2.45, "H97": -0.45, "N99": -1.39, "H100": 0.29}, "gap_eV": {"r²SCAN+rVV10": 3.42, "HSE06-D3(BJ)": 4.16}, "dipole_e_Å": 0.97, "other_bonds_since_the_reactants": "Al13–N99 formed"}, {"state": "the path's end", "is": "a minimum", "energy_eV": -1.05, "lengths_Å": {"H100–H97": 0.76, "N99–H100": 4.12, "Al10–H97": 2.12, "N99–Al10": 3.41}, "stiff_vibrations_per_cm": [1552, 2929, 3462, 3556, 4042], "bonded_neighbours_Å": {"Al10": "N12 1.77, N24 1.84, N7 1.88", "H97": "H100 0.76", "N99": "H102 1.01, H101 1.02, Al13 1.86", "H100": "H97 0.76"}, "bader_charges_e": {"Al10": 2.46, "H97": 0.04, "N99": -1.52, "H100": -0.08}, "gap_eV": {"r²SCAN+rVV10": 3.49, "HSE06-D3(BJ)": 4.26}, "dipole_e_Å": 0.95, "other_bonds_since_the_reactants": "Al13–N99 formed"}, {"state": "the surface after the step", "is": "a minimum", "lengths_Å": {"N99–Al10": 3.41}, "stiff_vibrations_per_cm": [1551, 2896, 3468, 3558], "bonded_neighbours_Å": {"Al10": "N12 1.76, N24 1.83, N7 1.87", "N99": "H102 1.01, H101 1.02, Al13 1.86"}, "bader_charges_e": {"Al10": 2.43, "N99": -1.52}, "gap_eV": {"r²SCAN+rVV10": 3.45, "HSE06-D3(BJ)": 4.22}, "band_edges_from_the_vacuum_eV": {"r²SCAN+rVV10": {"highest_filled": -5.48, "lowest_empty": -2.03}, "HSE06-D3(BJ)": {"highest_filled": -6.01, "lowest_empty": -1.79}}, "dipole_e_Å": 0.86, "other_bonds_since_the_reactants": "Al13–N99 formed"}, {"state": "the leaving gas", "is": "a molecule of H₂", "lengths_Å": {"H100–H97": 0.74}, "stiff_vibrations_per_cm": [4432], "bonded_neighbours_Å": {"H97": "H100 0.74", "H100": "H97 0.74"}, "bader_charges_e": {"H97": 0.0, "H100": 0.0}, "homo_lumo_gap_eV": {"r²SCAN+rVV10": 10.91, "HSE06-D3(BJ)": 11.49}}]}, "structures": {"about": "Positions in Å of the reacting groups and the atoms that hold them, with the vacuum along +z. The slab is periodic in its plane, so two bonded atoms may be printed a cell apart. The minima and saddles are r²SCAN+rVV10's.", "the path's start": "N7 4.48 4.33 13.50; Al10 6.34 5.06 13.64; N12 6.22 6.87 13.47; Al13 4.56 7.56 13.46; N24 7.13 4.39 12.01; H97 6.89 4.50 15.04; N99 3.42 7.16 15.07; H100 3.67 6.41 15.70; H101 2.44 7.04 14.74; H102 3.46 8.03 15.60", "the saddle": "N7 4.46 4.30 13.45; Al10 6.19 5.14 13.49; N12 6.28 6.92 13.41; Al13 4.56 7.54 13.57; N24 7.12 4.39 12.03; H97 6.00 5.09 15.37; N99 4.11 6.69 15.23; H100 5.28 5.64 15.39; H101 3.14 6.41 15.39; H102 4.34 7.30 16.00", "the path's end": "N7 4.50 4.32 13.50; Al10 6.20 5.11 13.36; N12 6.24 6.87 13.49; Al13 4.50 7.52 13.62; N24 7.15 4.38 11.96; H97 6.96 3.82 14.85; N99 3.61 6.63 14.99; H100 7.16 4.52 15.09; H101 2.62 6.84 15.04; H102 3.99 6.74 15.93"}, "notes_on_the_results": {"doubts": ["The path's start lies 0.42 eV above the adsorbed complex. No path up to it was converged, so a higher saddle may lie there. Or a much easier way may start from that complex.", "In the adsorbed complex, from which the barrier counts, the gas is bonded to Al5 and not to the reacting site. By the saddle that hold has given way to Al13–N99, and the value includes that change."]}, "run_times": ["relaxations with the learned potential PET-MAD and D3(BJ) (98 atoms): 48 s on 8 vCPUs (AMD EPYC).", "search for the step's paths with the learned potential PET-MAD and D3(BJ) (102 atoms): 3,763 s on 16 vCPUs (AMD EPYC).", "r²SCAN+rVV10 relaxation in our DFT code, with the learned potential PET-MAD choosing the steps, 4 runs (98 to 102 atoms): 47 to 95 s each on 16 vCPUs (AMD EPYC 9755, Intel Xeon).", "r²SCAN+rVV10 single point in our DFT code, with a search for lower electronic states, 7 runs (98 to 102 atoms): 50 to 141 s each on 16 vCPUs (AMD EPYC, Intel Xeon).", "r²SCAN+rVV10 relaxation of a molecule in our DFT code, with the learned potential PET-MAD choosing the steps, 2 runs (2 to 4 atoms): 12 to 16 s each on 8 vCPUs (AMD EPYC).", "r²SCAN+rVV10 single point of a molecule in our DFT code, with a search for lower electronic states, 2 runs (2 to 4 atoms): 13 to 25 s each on 8 vCPUs (AMD EPYC).", "r²SCAN+rVV10 search for saddles and their ends in our DFT code, with the learned potential PET-MAD choosing the steps (102 atoms): 526 s on 16 vCPUs (Intel Xeon).", "rev-vdW-DF2 single point of a molecule in our DFT code, with a search for lower electronic states, 2 runs (2 to 4 atoms): 9 to 10 s each on 8 vCPUs (AMD EPYC).", "RPBE single point of a molecule in our DFT code, with a search for lower electronic states, 2 runs (2 to 4 atoms): 6 to 14 s each on 8 vCPUs (AMD EPYC).", "HSE06-D3(BJ) single point of a molecule in our DFT code, with a search for lower electronic states, 2 runs (2 to 4 atoms): 10 to 11 s each on 8 vCPUs (AMD EPYC).", "ωB97M-V single point of a molecule in our DFT code, with a search for lower electronic states, 2 runs (2 to 4 atoms): 32 to 46 s each on 8 vCPUs (AMD EPYC).", "rev-vdW-DF2 single point in our DFT code, with a search for lower electronic states (98 atoms): 103 s on 16 vCPUs (Intel Xeon).", "RPBE single point in our DFT code, with a search for lower electronic states (98 atoms): 57 s on 16 vCPUs (AMD EPYC).", "HSE06-D3(BJ) single point in our DFT code, with a search for lower electronic states (98 atoms): 188 s on 16 vCPUs (AMD EPYC 9R45).", "ωB97M-V single point in our DFT code, with a search for lower electronic states (98 atoms): 2,027 s on 16 vCPUs (Intel Xeon).", "rev-vdW-DF2 single points on 4 structures in our DFT code, with a search for lower electronic states (102 atoms): 197 s on 16 vCPUs (Intel Xeon).", "RPBE single points on 4 structures in our DFT code, with a search for lower electronic states (102 atoms): 121 s on 16 vCPUs (AMD EPYC).", "HSE06-D3(BJ) single points on 4 structures in our DFT code, with a search for lower electronic states (102 atoms): 53 s on one H100.", "ωB97M-V single points on 4 structures in our DFT code, with a search for lower electronic states (102 atoms): 4,442 s on 16 vCPUs (AMD EPYC).", "r²SCAN+rVV10 force constants by finite differences in our DFT code, 5 runs (98 to 102 atoms): 279 to 608 s each on 16 vCPUs (AMD EPYC, Intel Xeon).", "r²SCAN+rVV10 force constants by finite differences in our DFT code, 2 runs (2 to 4 atoms): 22 to 40 s each on 8 vCPUs (AMD EPYC)."]}